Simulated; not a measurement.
{"formula": "AgInTeSe", "space_group": "Cc", "property": "lattice thermal conductivity", "of": {"temperature_K": 600}, "method": {"name": "the phonons' Boltzmann equation with three-phonon, four-phonon and isotope scattering, and wave-like tunnelling between branches, on forces from r²SCAN+rVV10", "program": "The DFT code, phono3py 4.13 and FourPhonon 1.3, with our own scripts for the force constants", "known_error": "In our tests near 300 K, some in PBEsol, crystals that were too anharmonic for this method or had imaginary modes came out at 0.3 to 4 times the measured value."}, "notes": ["Te and Se are ordered here on sites with like surroundings, over which a real sample may mix them at random. The conductivity is the ordered model's. Scattering by disorder is left out, so the disordered alloy's may be several times lower, above all where it mixes unlike masses.", "Wavevectors q are in the reciprocal axes of the conventional cell.", "The values leave out spin–orbit coupling.", "The remaining notes are on the crystal's structure and ground state.", "r²SCAN+rVV10 puts Cu's and Ag's filled d levels too high, so such a compound's gap is typically 0.6 to 1.1 eV too narrow, and can close.", "With spin–orbit coupling a gap in r²SCAN+rVV10 is usually too narrow, so it needn't be nearer the real one than the gap without."], "caution": "Some of these results are doubtful; see the notes after them.", "structure": {"cell": {"a": 8.888, "b": 8.899, "c": 7.527, "beta": 125.23}, "sites": [["Ag", "4a", 0, 0.1396, 0], ["In", "4a", 0.0198, 0.383, 0.4984], ["Te", "4a", 0.135, 0.1214, 0.7482], ["Se", "4a", 0.1362, 0.3796, 0.2495]], "relaxed_in": "r²SCAN+rVV10", "starting_structure": "a calculated one from the Open Quantum Materials Database"}, "values": {"conductivity_W_per_m_K": null}, "ground_state": {"method": "r²SCAN+rVV10", "program": "dft", "energy_above_hull_meV_per_atom": 7, "magnetic_order": "none"}, "notes_on_the_results": {"notes": ["The conductivity isn't settled, since in displacements as large as thermal motion's at 600 K the cubic forces are 33.4% of the harmonic ones, and we trust force constants of the lattice at rest only up to 30%. The fitted force constants give no imaginary phonon.", "Its phonons' widths are on average 16.1% of their frequencies, counting none as over 100%, where we trust this perturbation theory only up to 8%. Without four-phonon scattering, whose calculated rates are unsure once they are so high, the mean width would be 10.0%. The solution itself came to 0.49 W/(m K), as a mean over directions. That and the figures below may be far off, and count as no values. In our tests, crystals that were too anharmonic mostly came out at 0.4 to 0.9 times their measured conductivities, but CuI at 4 times. The force constants were fitted to the forces in 178 randomly displaced supercells, with Born charges found by perturbation theory with r²SCAN.", "By direction, the solution came to 0.50 W/(m K) along a, 0.44 along b and 0.54 along c, and its principal values are 0.44, 0.48 and 0.54. The lowest lies along b.", "The heat capacity is 1.35 MJ/(m³ K). In displacements as large as classical thermal motion's, the cubic forces are 33% of the harmonic ones. The strongest bonds set that figure, which says little of a loosely held atom. Over all the modes, most of which carry little heat, the phonons' widths are on average 16.1% of their frequencies, and would be 10.0% without four-phonon scattering. Four-phonon collisions make 44% of the scattering of those that carry the heat.", "Half of the heat is carried by phonons below 18 cm⁻¹, and nine tenths below 76, in a spectrum that reaches 218. Half is carried by free paths of over 13 nm, in modes that hold 0.47% of the heat capacity. Half is carried by phonons that are faster than 1.5 km/s, and half by those that live longer than 7.7 ps. These medians follow whichever modes still carry the heat, so more scattering can raise them.", "By frequency, in steps of 10 cm⁻¹ from zero, the shares of the heat are 23, 32, 10, 8, 7, 3, 4, 5 and 4%, with 4% above 90. By branch, counted from the lowest at each wavevector, the first 6 carry 31, 27, 7, 3, 5 and 4%, and the other 18 together 23%.", "These are the 8 modes with the largest shares of the heat on this mesh of 1,458 wavevectors, each with its number of equivalent wavevectors, its frequency, speed and lifetime, and their joint share: branch 1 at q = (1/9, 1/9, −1/9), ×4, 9 cm⁻¹, 1.7 km/s, 54 ps, 3.3%; branch 1 at q = (1/9, 1/9, 0), ×4, 9 cm⁻¹, 1.7 km/s, 52 ps, 3.2%; branch 2 at q = (1/9, 0, 0), ×2, 7 cm⁻¹, 1.5 km/s, 99 ps, 2.9%; branch 2 at q = (1/9, 0, −1/9), ×2, 8 cm⁻¹, 1.6 km/s, 81 ps, 2.7%; branch 2 at q = (0, 1/9, 1/9), ×4, 11 cm⁻¹, 1.9 km/s, 35 ps, 2.6%; branch 2 at q = (1/9, 1/9, −1/9), ×4, 12 cm⁻¹, 1.9 km/s, 33 ps, 2.5%; branch 1 at q = (1/9, 0, −1/9), ×2, 7 cm⁻¹, 1.3 km/s, 97 ps, 2.2%; branch 2 at q = (0, 1/9, 0), ×2, 8 cm⁻¹, 2.0 km/s, 50 ps, 2.0%. The modes nearest Γ also stand for the longer waves that the mesh misses, so their shares, and those of the lowest frequencies, depend on the mesh. The four-phonon rates are sampled at random, so the lifetime and share of a mode that is scattered mostly that way can be far off.", "It would be 76% higher without four-phonon scattering, the same with one isotope of each element, and 1% lower by relaxation times, which treat every collision as resisting the flow. Tunnelling between modes gives 31% of it, or 0.15 W/(m K), which is left out of the shares of the heat above. Our own correction for the longest sound waves, which phono3py's mesh samples poorly, gives 10% of the conductivity. In grains of 100 nm, whose walls scatter every phonon, it is 0.41 W/(m K), or 84% as much. That includes 0.15 W/(m K) of tunnelling, which was calculated again with the walls' scattering added to the modes' widths. Of the heat in those grains, tunnelling aside, half is carried below 23 cm⁻¹ and nine tenths below 81, and the lowest three branches carry 56%. With tunnelling, the conductivity within such a grain is 0.41 W/(m K) along a, 0.39 along b and 0.45 along c. Tunnelling isn't calculated again for the mean values without four-phonon scattering and with one isotope of each element, but is held at 0.15 W/(m K).", "By the fitted force constants, the lowest optical mode at Γ is 24 cm⁻¹, with 58% of its kinetic energy on Ag, 21% on Te and 13% on Se; and the lowest mode of the waves that double the cell, at q = (0, 0, 1/2), is 23 cm⁻¹, with 64% of its kinetic energy on Ag, 25% on Te and 11% on Se. Under 40 cm⁻¹ the fit can be off by tens of cm⁻¹, and can hide a weak instability. A mode can be low because its atoms are heavy, so these shares needn't show which atom is held most loosely.", "At 600 K its phonons are strongly damped. Heat then also shifts their frequencies, which is left out, and can change the value by a third or more.", "A separate calculation of its harmonic spectrum, by frozen waves, found no imaginary mode at its own wavevectors."]}, "run_times": {"this_property": ["Drawing of randomly displaced supercells: 2 s on 4 vCPUs (AMD EPYC).", "r²SCAN+rVV10 single point, 182 runs: from 13 s (24 atoms, 32 k-points) to 1.8 min (40 atoms, 60 k-points) on 16 vCPUs (AMD EPYC), summing to 1.8 h.", "r²SCAN DFPT permittivity and Born charges with their ground state (8 atoms, 180 k-points, further k-points of its own for the field's response): 4.6 min on 16 vCPUs (AMD EPYC).", "phono3py and FourPhonon, phonon Boltzmann transport with three-phonon scattering and randomly sampled four-phonon processes, after a fit of force constants to given forces (8 atoms, 1,458 three-phonon q-points): 4.3 min on 16 vCPUs (Intel Xeon).", "Together these used 31 vCPU-hours."]}}